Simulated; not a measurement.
{"formula": "NiWO4", "space_group": "P2/c", "property": "Bader charges", "method": {"name": "r²SCAN+U (U = 2.4 eV on Ni and 3 eV on W), with Bader's analysis of the density", "program": "our DFT code", "known_error": "In our tests on over 100 crystals, our DFT code's and VASP's mean charges of an element differed by 0.01 e in the median, and by about 0.3 e at most, in perchlorates, where our DFT code's match a calculation with all the electrons."}, "notes": ["Sites are numbered by element in the order of the structure's list, and are given only where an element's atoms differ by 0.05 e or more.", "A Bader charge is not an oxidation state: in a salt it's usually smaller, and in an alloy it also counts how the atoms share the space.", "Our own script averages the atoms' charges, and gives any maximum of the density on a bond between two like atoms of a non-metal or metalloid to those atoms.", "The values leave out spin–orbit coupling.", "The remaining notes are on the crystal's structure and ground state.", "In our tests on oxides of divalent Mn or Ni, the gap in r²SCAN with a U was mostly too narrow, by up to 1.8 eV.", "r²SCAN+U can choose the wrong magnetic order, or give one to a crystal that really has none."], "structure": {"cell": {"a": 4.611, "b": 5.674, "c": 4.918, "beta": 89.97}, "sites": [["Ni", "2e", 0, 0.1581, 0.25], ["W", "2f", 0.5, 0.6799, 0.25], ["O", "4g", 0.2421, 0.1227, 0.5967], ["O", "4g", 0.2809, 0.392, 0.068]], "relaxed_in": "r²SCAN+U (U = 2.4 eV on Ni and 3 eV on W)", "starting_structure": "a measured one from the Crystallography Open Database"}, "values": {"mean_charges_e": {"Ni": 1.43, "W": 3.18, "O": -1.15}, "charges_of_unlike_sites_e": {"O1": -1.11, "O2": -1.19}, "mean_basin_volumes_Å3": {"Ni": 8.7, "W": 8.7, "O": 11.7}}, "ground_state": {"method": "r²SCAN+U", "program": "our DFT code", "energy_above_hull_meV_per_atom": 0, "magnetic_order": "antiferromagnetic"}, "run_times": {"this_property": ["Our DFT code, r²SCAN+U single point with Bader charges (24 atoms, 150 k-points, spin-polarised): 18 s on 16 vCPUs (AMD EPYC)."]}}